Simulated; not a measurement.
{"formula": "LaZnFeSnO6", "space_group": "Pc", "property": "orbital make-up of the electronic states", "method": {"name": "r²SCAN+U (U = 2.5 eV on Fe), with Löwdin's projections of the states", "program": "our DFT code", "known_error": "In our tests on eleven compounds of Cr to Ni, VASP's U, which acts on other orbitals than our DFT code's, gave the d states 1 to 9 points more of the valence edge, in one made the lowest empty state another band's, and moved the d states' centre up by up to 0.4 eV and the anion's p down by up to 0.6 in the five where those were compared, while another choice of orbitals often changes a share by 10 to 60% of itself."}, "notes": ["Our DFT code projects the states on free atoms' orbitals, made orthogonal by Löwdin's method, and our own script averages over energy, so counts and shares are approximate.", "A shell's centre is the mean energy of the middle 80% of its filled states, over all its element's atoms, and its marks are the means around their 10% and 90% points. Its count includes its share of the bonds, so a formally empty shell has one too.", "What a shell has below the lowest energy that is counted, as in the 2s bands of N, O and F, is left out, so its count can be short.", "In our tests against measurement (in arXiv:1505.05245 and arXiv:2007.11150), r²SCAN put the d states of Zn and Cd 1.6 to 3.2 eV too high.", "Energies are from the valence-band top, and states are counted down to −12 eV, or −17 for Zn 3d and Sn 5s. A shell may have gaps between its marks, so its centre is a mean and needn't be a level. Weight in a distant band can pull a mark far out, and the centre too.", "The U lowers the filled states of the shell that it acts on and raises the empty ones, so these figures depend on its size.", "The shares of the highest filled and the lowest empty state are means over any states that are degenerate with them. Those within 0.3 eV can differ, since a flatter band nearby can outweigh that state.", "The rest of the states lies in shells that aren't named, such as most elements' outer s, or in no orbital, as between the atoms. Most metals' empty p shells aren't projected on, so their neighbours' counts and shares take in part of that weight.", "The d shell of La is wide enough to take in part of the neighbours' states, so its weight in the filled states can be too high.", "The f shell of La is empty in the free atom, so its count is mixed in from other states, and its weight in the filled states depends much on the projection.", "These states are calculated without spin–orbit coupling, which would split Sn 5p.", "The remaining notes are on the crystal's structure and ground state.", "In our tests on oxides, the gap in r²SCAN with a U missed measured ones by 0.5 eV on average, and was about as often too wide as too narrow.", "r²SCAN+U can choose the wrong magnetic order, or give one to a crystal that really has none."], "values": {"filled_shells": {"La 5d": {"electrons_per_atom": 1.2, "centre_eV": -2.74, "lower_mark_eV": -5.4, "upper_mark_eV": -1.0}, "La 4f": {"electrons_per_atom": 0.2, "centre_eV": -1.77, "lower_mark_eV": -4.4, "upper_mark_eV": -0.6}, "Zn 3d": {"electrons_per_atom": 9.9, "centre_eV": -4.67, "lower_mark_eV": -5.3, "upper_mark_eV": -2.6}, "Fe 3d": {"electrons_per_atom": 5.6, "centre_eV": -5.41, "lower_mark_eV": -6.7, "upper_mark_eV": -1.5}, "Sn 5s": {"electrons_per_atom": 0.6, "centre_eV": -6.49, "lower_mark_eV": -7.3, "upper_mark_eV": -3.4}, "Sn 5p": {"electrons_per_atom": 0.9, "centre_eV": -3.81, "lower_mark_eV": -5.7, "upper_mark_eV": -1.7}, "O 2p": {"electrons_per_atom": 5.1, "centre_eV": -2.15, "lower_mark_eV": -5.2, "upper_mark_eV": -0.5}}, "shares_within_0.3_eV_of_the_valence_band_top_percent": {"O 2p": 81, "Fe 3d": 12, "Zn 3d": 2, "La 5d": 1, "La 4f": 1, "the rest": 4}, "shares_within_0.3_eV_of_the_conduction_band_bottom_percent": {"Fe 3d": 86, "O 2p": 9, "La 5d": 1, "Sn 5s": 1, "La 4f": 1, "the rest": 2}, "shares_of_the_highest_filled_state_percent": {"O 2p": 79, "Fe 3d": 14, "Zn 3d": 2, "La 5d": 1, "the rest": 4}, "shares_of_the_lowest_empty_state_percent": {"Fe 3d": 85, "O 2p": 7, "La 5d": 1, "Sn 5s": 1, "Sn 5p": 1, "La 4f": 1, "the rest": 3}}, "structure": {"cell": {"a": 5.435, "b": 5.812, "c": 9.509, "beta": 124.7}, "sites": [["La", "2a", 0, 0.1948, 0], ["Zn", "2a", 0.4967, 0.1426, 0.4953], ["Fe", "2a", 0.7396, 0.2781, 0.2526], ["Sn", "2a", 0.2272, 0.2753, 0.7436], ["O", "2a", 0.0845, 0.0501, 0.3012], ["O", "2a", 0.3831, 0.4354, 0.2058], ["O", "2a", 0.4734, 0.0683, 0.6909], ["O", "2a", 0.5629, 0.2318, 0.0017], ["O", "2a", 0.8482, 0.2219, 0.4964], ["O", "2a", 0.9741, 0.455, 0.7988]], "relaxed_in": "r²SCAN+U (U = 2.5 eV on Fe)", "starting_structure": "a calculated one from the Alexandria database"}, "ground_state": {"method": "r²SCAN+U", "program": "our DFT code", "energy_above_hull_meV_per_atom": 120, "magnetic_order": "antiferromagnetic"}, "run_times": {"this_property": ["Our DFT code, r²SCAN+U single point with density of states (40 atoms, 4×4×4 k-mesh, 448-point k-mesh for the density of states, spin-polarised): 5.7 min on 16 vCPUs (AMD EPYC)."]}}